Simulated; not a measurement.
{"formula": "Ni9Rh2Cu", "space_group": "P4/mmm", "property": "magnetic ground state among collinear orders", "method": {"name": "r²SCAN", "program": "dft", "known_error": "On metals of V to Ni other than oxides and halides in our tests, it told rightly whether a magnet has a net moment or is an antiferromagnet in 82 of 96, made strong magnets' net moments 14% too large on average, and gave moments to 13 of 22 that have no magnetic order. Its competing phases and elements may have used any of our builds. Put on one zero, their energies agreed within 0.13 meV per atom in nine of ten, but about one magnetic run in fifty ended in another state."}, "notes": ["The moments are spins alone, and a site's is that within a sphere whose radius is about 0.4 of its atom's shortest bond.", "A label such as Ni1 counts that element's sites, in the structure's order.", "Moments that are too large can reverse the polarisation's sign, as they do in iron.", "In our tests r²SCAN made most magnetic metals' net moments too large, a few by over half. A weak moment can be several times too large, and even a large one may not be real."], "caution": "Some of these results are doubtful; see the notes after them.", "values": {"magnetic_order": "ferromagnetic", "kind_of_order_is_decided_in_this_method": true, "net_moment_μB_per_formula_unit": 8.8, "magnetisation_T": 0.76, "site_moments_μB": {"Ni1": 0.7, "Ni2": 0.95, "Ni3": 0.93, "Ni4": 0.81, "Rh": 0.89}, "spin_polarisation_at_fermi_level_percent": -67, "list_of_orders": [{"order": "parallel spins", "energy_meV_per_magnetic_atom": 0}, {"order": "spins opposed in none of the Ni4–Rh pairs at 2.51 Å, none of the Ni3–Ni4 pairs at 2.55 Å, all of the Ni4–Ni4 pairs at 3.44 Å and none of the Ni2–Ni4 pairs at 3.60 Å (0.9 μB on only 8/9 of the Ni)", "energy_meV_per_magnetic_atom": 14.1}, {"order": "spins opposed in none of the Ni1–Ni4 pairs at 2.48 Å, all of the Ni3–Ni4 pairs at 2.55 Å, none of the Ni4–Ni4 pairs at 3.44 Å and all of the Ni2–Ni4 pairs at 3.60 Å (0.4 to 0.8 μB on Ni and 0.1 μB on Rh)", "energy_meV_per_magnetic_atom": 60}]}, "structure": {"cell": {"a": 3.565, "c": 10.635}, "sites": [["Ni", "1a", 0, 0, 0], ["Ni", "2e", 0, 0.5, 0.5], ["Ni", "2g", 0, 0, 0.3326], ["Ni", "4i", 0, 0.5, 0.1617], ["Rh", "2h", 0.5, 0.5, 0.3279], ["Cu", "1c", 0.5, 0.5, 0]], "relaxed_in": "r²SCAN", "starting_structure": "a calculated one from the Alexandria database"}, "ground_state": {"method": "r²SCAN", "program": "dft", "energy_above_hull_meV_per_atom": 21}, "notes_on_the_results": {"notes": ["By their coarse meshes of k-points, the list's energies can be several meV off.", "The polarisation is averaged over about 0.1 eV, and is negative since it favours the minority spin.", "This is the lowest state found from 34 collinear starts. The list's distances and energies, per Ni or Rh atom, are from rougher runs with fewer k-points, on the structure relaxed from parallel spins. With the two compared states relaxed and with the full k-points, the best other state lies 14.4 meV per Ni or Rh atom higher. The list leaves out further states, from +62 up.", "The ground state leaves out spin–orbit coupling, which is strong on Rh, and can change or remove the moments, and with them the order and any gap."]}}